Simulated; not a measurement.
{"formula": "Tl3CrSb2Te6", "space_group": "C2/m", "property": "plasma frequency and Fermi velocity", "method": {"name": "r²SCAN+rVV10", "program": "The DFT code and BoltzTraP2 26.3.1", "known_error": "In our tests on 28 metals, its plasma frequencies missed the measured ones by 13% in the median and were mostly too high, most of all in the magnets Fe and FeSn, at 1.7 and 2.6 times the measured."}, "notes": ["BoltzTraP2 interpolated the bands from 424 irreducible k-points. The sums over the Fermi surface are at 300 K, without spin–orbit coupling. The plasma frequency is Drude's, unscreened. All electrons are taken to have one mean free path λ, which isn't calculated. Correlations that make electrons heavier are left out.", "These are the figures of the magnetic order that is given, and can change much with that order.", "The remaining notes are on the crystal's structure and ground state.", "r²SCAN+rVV10 can give a metal moments that are too large, or that the real one lacks, and can choose the wrong order."], "caution": "Some of these results are doubtful; see the notes after them.", "structure": {"cell": {"a": 7.451, "b": 12.903, "c": 8.266, "beta": 107.43}, "sites": [["Tl", "2a", 0, 0, 0], ["Tl", "4g", 0, 0.3234, 0], ["Cr", "2d", 0, 0.5, 0.5], ["Sb", "4h", 0, 0.1657, 0.5], ["Te", "4i", 0.2641, 0, 0.7113], ["Te", "8j", 0.2208, 0.3467, 0.7052]], "relaxed_in": "r²SCAN+rVV10", "starting_structure": "a calculated one from the Alexandria database"}, "values": {"plasma_frequency_eV": 0.35, "rms_fermi_velocity_1e5_m_per_s": 2.3, "resistivity_times_mean_free_path_1e-16_ohm_m2": 984, "lowest_plasma_frequency_eV": 0.32, "highest_plasma_frequency_eV": 0.38, "resistivity_times_mean_free_path_along_best_axis_1e-16_ohm_m2": 791, "resistivity_times_mean_free_path_along_worst_axis_1e-16_ohm_m2": null, "spin_polarisation_of_current_percent": 58}, "ground_state": {"method": "r²SCAN+rVV10", "program": "dft", "energy_above_hull_meV_per_atom": 14, "magnetic_order": "ferromagnetic", "kind_of_order_is_decided_in_this_method": false}, "notes_on_the_results": {"notes": ["The plasma frequency is 0.38 eV at 14° from [10−1], 0.36 at 20° from [101] and 0.32 along b, with a root mean square of 0.35.", "The resistivity times λ is 791 × 10⁻¹⁶ Ω m² at 8° from [10−1], 996 at 14° from [101] and 1300 along b, with a harmonic mean of 984. A product of over 999 isn't given as a value, since it is only rough, and the k-mesh's noise can make it far too low.", "The mean plasma frequency is 0.31 eV for the majority spin and 0.16 eV for the minority spin, which add in squares. In these sums the two spins have 0.02 and 0.01 states per eV and atom, with root-mean-square velocities of 2.36 and 2.09 × 10⁵ m/s. With one relaxation time, the current's spin polarisation is 58%, in favour of the majority spin.", "In this method it has few carriers, whose number rests on a slight overlap of the bands, so these figures are only rough.", "The remaining notes are on the crystal's structure and ground state.", "The magnetic order is undecided, since the lowest states are too close to rank with confidence.", "The gap depends on the order: in r²SCAN+rVV10 and on the same k-points, another state, with opposed spins and no net moment, has a gap of 0.21 eV.", "The ground state's bands, in r²SCAN+rVV10, touch or overlap only slightly, and that functional can close a real gap.", "Spin–orbit coupling takes the ground state's density of states at the Fermi level from 0.03 to 0.05 per eV per atom."]}, "run_times": {"this_property": ["r²SCAN+rVV10 single point with band energies, 5 runs (12 atoms, 294 k-points, spin-polarised): from 67 s (bands at 63 k-points) to 1.7 min (bands at 320 k-points) on 16 vCPUs (Intel Xeon), summing to 7.2 min.", "BoltzTraP2, band interpolation and Boltzmann transport, 3 runs (12 atoms, 5 bands): from 2 s (159 irreducible k-points) to 5 s (424 irreducible k-points) on 4 vCPUs (AMD EPYC), summing to 10 s.", "Together these used 1.9 vCPU-hours."]}}